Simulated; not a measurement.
{"property": "capture of carriers at a defect's level", "host": "β-Si₃N₄", "formula": "Si3N4", "space_group": "P6_3/m", "defect": "P on a site of Si next to an interstitial O", "symbol": "P_Si–O_i", "level": "(-2/-3)", "method": "Every value is calculated by DFT, and not measured, in our plane-wave PAW DFT code. Each is under its method's name: the screened hybrid HSE06; DD-r²SCAN, which is r²SCAN with a share of 1/ε∞ = 0.248 of unscreened exact exchange; the middle-range hybrid HISS; or plain r²SCAN, whose gap is too narrow. The cell has 168 sites, on r²SCAN's lattice, with one mean-value k-point and smooth cutoffs centred on 510 eV (HSE06 and HISS) and 540 eV (DD-r²SCAN and r²SCAN). Each charge's start came from a search of many sites, shapes and spins in r²SCAN and HSE06, on an earlier build. HSE06 relaxed those starts. To find two states that a downhill path joins, one charge's structure is then given the other charge and relaxed. Each method relaxed both states at those spins, and followed each along the line through the minima, with closed shells kept unpolarised. Lower electronic states were searched for at both minima's structures, and not at the other points. The points take a looser SCF tolerance than the default, which moved a test's energy by under 0.2 meV. Where the carrier leaves its orbital on the defect, the difference of the two curves is extended as a straight line. Levels have Kumagai and Oba's correction (Phys. Rev. B 89, 195205), and count from that method's own band edges. The ions beyond the cell are added, as a second vibration that a point charge displaces, to the relaxation energies, Huang–Rhys factors, light, barriers and cross-sections. Cross-sections follow Alkauskas, Yan and Van de Walle (Phys. Rev. B 90, 075202), on each method's anharmonic curves. All take HSE06's electron–phonon coupling with the bands within 26 meV of the edge, uncorrected for the cell's charge, and a point charge's Sommerfeld factor at HSE06's harmonic mean mass. That analysis is by our own code. There is no spin–orbit coupling, dispersion term, vibrational entropy or narrowing of the gap by vibrations.", "lab_check": {"result": "This kind missed most of the marks that were set before it was compared with measurements. Only its levels passed. The figures are HSE06's, mostly for Si, Ge and GaN, and no gate oxide or silicon nitride was checked.", "levels": "Passed in HSE06 and DD-r²SCAN, and missed in the other two. 55 of 57 were found, and missed by 0.13 eV on average (10% of the gap), and by up to 0.67. DD-r²SCAN's missed by 0.13, HISS's by 0.18 and r²SCAN's by 0.28. Differences within a host missed by 0.14 eV, which is 90% of their mean size, though those over 0.2 eV had the right sign in 93% of pairs. The only three in oxides (Ga₂O₃ and ZnO) were all about 0.4 eV too shallow (34 to 71% of their depth). HSE06's gaps of GaN and AlN are 8% too narrow, and the other hybrids' 5 to 16% too wide. Oxides' gaps may be further off.", "relaxation_energies": "Missed. 20 were too large by 0.17 eV on average (53% of the measured mean), as an offset and not a factor, and the other hybrids' were larger still. In GaN about 0.07 eV of that comes from how the measured ones are defined. Changes within a host were good to 28%, and those over 0.1 eV had the right sign in 96% of pairs. Ten phonon energies were 37% too low, largely as they leave out the ions beyond the cell.", "light": "Missed. All 16 energies were too low, by 0.45 eV on average (17%; DD-r²SCAN's missed by 12% and HISS's by 11%) and by up to 1.3 in ZnO, though changes over 0.2 eV within a host all had the right sign. Ten widths in GaN were within 11% on average, but their order was unreliable.", "cross_sections": "Missed badly. 30 of 44 got a value. The 16 that release under three times their relaxation energy were off by a median factor of 10, and by up to 10⁵. The other 14 were off by a median factor of about 6,000, and by up to 10¹⁰ or more, nearly all too low, as were all 7 at attractive centres.", "barriers": "Missed. The cross-sections' own had a value for only 11, which missed by 0.02 eV on average, or as much as their size. Of the 16 classical barriers on the curves, 8 were under 0.1 eV, and the rest were 0.12 to 2.3 eV. So a high barrier or a small cross-section here doesn't show that the real capture is slow."}, "known_error": "A random sample, of 69 levels of 25 defects, was repeated in HSE06 in a cell about twice as large, at one k-point. In gaps over 2 eV the levels moved by 0.3% of the gap on average, the relaxation energies by 1.5% of their mean and the barriers by 5% of theirs. In narrower gaps those were 1.3%, 7% and 27%, the last mostly in a few cases. Cross-sections typically moved under twofold, but at worst by over 10⁵ (in Ge). By the later, fuller set of those repeats, about one in nine distances between the minima, and one in seven Huang–Rhys factors, moved by 10% or more. Searching 26 crossings in all coordinates changed their barriers by about 20% of their mean, and lowered 5 by over 0.1 eV. In a small cell, VASP's HSE06 repeated 172 sums of the two relaxation energies to 0.3% of their mean in the wider gaps, and to 0.5% in the narrower. In one more it ended in another electronic state, and was 55% higher. A barrier that rests on an extended curve is rough. Searching 61 defects again, with three times the random moves, found a lower state at 7 of their 183 stable charges (4%).", "definitions": "Q is the mass-weighted distance along the straight line from the higher charge's minimum (x = 0) to the lower's (x = 1). A charge's relaxation energy is its energy at the other's structure above its own minimum. Its phonon energy is from the cell's curvature along Q about that minimum, and its Huang–Rhys factor counts the phonons in its relaxation. A barrier on the curves is the least classical energy at which the two states meet, with the carrier at its band's edge. Tunnelling or a crossing off the line can make a real activation energy far lower, and a repulsive centre's field adds to it. Marcus's is (released − λ)²/4λ, for the mean relaxation energy λ, where the two are within twofold. A capture is inverted if it releases more than the final charge's relaxation energy. Light's energies are vertical ones, between the level and that band's edge. They're given where they lie in the gap and both charges keep the carrier on the defect, and don't show that it glows. A width is at half height, for a Gaussian. It takes one vibration along the line for all those in the cell, and so is narrower than they would give wherever soft and stiff ones both take part. A cross-section is for direct capture by many phonons alone, into one final structure, and is the coefficient over √(3kT/m), with the density-of-states mass. It leaves out capture through excited or hydrogen-like states, other vibrations, Auger capture and light, so a real one can be far larger. The carrier is taken to be in its band, though many oxides trap holes by themselves. A host's atom between the sites, with an empty site beside it, has sometimes just swung aside by about 1 Å, with its bonds whole. A small v is a vacancy.", "notes_with_values_in_HSE06_unless_they_name_another_method": ["Some of these results are doubtful; see the notes after them."], "band_gap_eV": {"HSE06": 5.77, "DD-r²SCAN": 6.95, "HISS": 6.62, "r²SCAN": 4.99}, "level_above_valence_band_eV": {"HSE06": 3.15, "DD-r²SCAN": 3.83, "HISS": 3.77, "r²SCAN": 2.59}, "distance_between_the_minima_u½Å": {"HSE06": 1.78, "DD-r²SCAN": 1.81, "HISS": 1.81, "r²SCAN": 1.76}, "longest_move_of_an_atom_Å": {"HSE06": 0.28, "DD-r²SCAN": 0.29, "HISS": 0.29, "r²SCAN": 0.28}, "part_of_each_relaxation_energy_from_ions_beyond_the_cell_eV": 0.21, "states": [{"charge": -2, "net_spin_μB": 1, "structure_in_HSE06": "One N lies between the sites, with 1 P at 1.57 Å, 2 Si at 1.86 to 1.93 Å and 1 O at 2.17 Å. One P lies between the sites, with 3 N at 1.57 to 1.71 Å. One O lies between the sites, with 3 Si at 1.73 to 1.92 Å and 2 N at 2.17 to 2.23 Å. A 4-fold site of Si is empty, 1.98 Å from the N, 1.39 Å from the P and 2.65 Å from the O. A 3-fold site of N is empty, 1.03 Å from the N, 2.06 Å from the P and 1.23 Å from the O. The two empty sites are 1.74 Å apart.", "relaxation_energy_eV": {"HSE06": 1.12, "DD-r²SCAN": 1.22, "HISS": 1.27, "r²SCAN": 0.99}, "phonon_energy_meV": {"HSE06": 51, "DD-r²SCAN": 53, "HISS": 54, "r²SCAN": 51}, "Huang_Rhys_factor": {"HSE06": 19.0, "DD-r²SCAN": 21.0, "HISS": 21.0, "r²SCAN": 17.0}}, {"charge": -3, "net_spin_μB": 0, "structure_in_HSE06": "One N lies between the sites, with 1 P at 1.62 Å, 2 Si at 1.84 to 1.85 Å and 1 O at 2.19 Å. One P lies between the sites, with 3 N at 1.62 to 1.89 Å. One O lies between the sites, with 3 Si at 1.73 to 1.86 Å and 2 N at 2.19 to 2.21 Å. A 4-fold site of Si is empty, 2.00 Å from the N, 1.68 Å from the P and 2.64 Å from the O. A 3-fold site of N is empty, 1.03 Å from the N, 2.20 Å from the P and 1.25 Å from the O. The two empty sites are 1.74 Å apart.", "relaxation_energy_eV": {"HSE06": 1.38, "DD-r²SCAN": 1.48, "HISS": 1.51, "r²SCAN": 1.33}, "phonon_energy_meV": {"HSE06": 56, "DD-r²SCAN": 57, "HISS": 58, "r²SCAN": 55}, "Huang_Rhys_factor": {"HSE06": 23.0, "DD-r²SCAN": 24.0, "HISS": 24.0, "r²SCAN": 22.0}}], "electron_capture": {"reaction": "P_Si–O_i(-2) + e⁻ → P_Si–O_i(-3)", "centre": "repulsive", "energy_released_eV": {"HSE06": 2.61, "DD-r²SCAN": 3.12, "HISS": 2.85, "r²SCAN": 2.4}, "Marcus's_barrier_eV": {"HSE06": 0.37, "DD-r²SCAN": 0.58, "HISS": 0.38, "r²SCAN": 0.33}, "emitted_light_eV": {"HSE06": 1.23, "DD-r²SCAN": 1.64, "HISS": 1.34, "r²SCAN": 1.07}, "its_width_at_0_K_eV": {"HSE06": 0.73, "DD-r²SCAN": 0.75, "HISS": 0.76, "r²SCAN": 0.71}, "absorbed_light_that_frees_the_carrier_eV": {"HSE06": 3.73, "DD-r²SCAN": 4.35, "HISS": 4.12, "r²SCAN": 3.39}, "doubts_on_the_cross_section": "A point charge overstates the repulsion of so heavy or weakly screened a carrier.", "direct_multiphonon_cross_section_at_300_K_cm²": {"HSE06": 3.4e-22, "DD-r²SCAN": 1.1e-23, "HISS": 2e-22, "r²SCAN": 9.2e-22}, "its_range_among_the_hybrids_in_decades": 1.5, "in_HSE06": {"coupling_eV_per_u½Å": 0.033, "coupling_taken_at": "P_Si–O_i(-3)", "Sommerfeld_factor_at_300_K": 1.1e-05, "coefficient_at_300_K_cm³_per_s": 4.6e-15, "cross_section_cm²": {"150 K": 5.2e-24, "450 K": 3.8e-21}, "its_activation_energy_near_300_K_eV": 0.16}}, "hole_capture": {"reaction": "P_Si–O_i(-3) + h⁺ → P_Si–O_i(-2)", "centre": "attractive", "energy_released_eV": {"HSE06": 3.15, "DD-r²SCAN": 3.83, "HISS": 3.77, "r²SCAN": 2.59}, "barrier_rests_on_an_extended_curve_in": "HSE06, DD-r²SCAN, HISS and r²SCAN", "barrier_on_the_curves_eV": {"r²SCAN": "0.6 to 1.1, by where the extension begins"}, "Marcus's_barrier_eV": {"HSE06": 0.72, "DD-r²SCAN": 1.14, "HISS": 1.02, "r²SCAN": 0.44}, "emitted_light_eV": {"HSE06": 2.04, "DD-r²SCAN": 2.61, "HISS": 2.51, "r²SCAN": 1.59}, "its_width_at_0_K_eV": {"HSE06": 0.58, "DD-r²SCAN": 0.61, "HISS": 0.63, "r²SCAN": 0.5}, "absorbed_light_that_frees_the_carrier_eV": {"HSE06": 4.54, "DD-r²SCAN": 5.31, "HISS": 5.29, "r²SCAN": 3.92}, "doubts_on_the_cross_section": "An attractive centre often captures much faster through its hydrogen-like states.", "direct_multiphonon_cross_section_at_300_K_cm²": {"HSE06": 9.4e-22, "DD-r²SCAN": "under 1e-24", "HISS": "under 1e-24"}, "in_HSE06": {"coupling_eV_per_u½Å": 0.01, "coupling_taken_at": "P_Si–O_i(-2)", "Sommerfeld_factor_at_300_K": 62.0, "coefficient_at_300_K_cm³_per_s": 1.1e-14, "cross_section_cm²": {"150 K": 6.7e-22, "450 K": 2.9e-21}, "its_activation_energy_near_300_K_eV": 0.05}}, "agreement_between_methods": {"the_level_lies": {"in the gap's upper half": "HSE06, DD-r²SCAN, HISS and r²SCAN"}, "the_lower_barrier_on_the_curves_is": {"the electron's": "HSE06, DD-r²SCAN and HISS"}, "the_electron's_capture_is": {"inverted": "HSE06, DD-r²SCAN, HISS and r²SCAN"}, "the_hole's_capture_is": {"inverted": "HSE06, DD-r²SCAN, HISS and r²SCAN"}, "range_of_λ_among_the_hybrids_as_percent_of_its_mean": 10}, "atoms_in_HSE06": {"orbital_that_takes_the_carrier": "By Löwdin's projections at x = 0.5 and one k-point, which can make like atoms differ, it has 47% on P1 (mostly p), 14% on N3 (mostly p), 13% on N1 (mostly p) and 7% on N2 (mostly p), and 1% on the half of the atoms that is furthest from the defect.", "bonds_and_near_distances_that_change_most_Å_from_-2_to_-3": ["N3–P1 1.706 → 1.885", "Si1–N1 1.928 → 1.846", "N2–P1 1.652 → 1.731", "Si3–O1 1.920 → 1.857", "N3–Si4 1.777 → 1.722", "N1–P1 1.571 → 1.621"], "columns": "atom | place at x = 0, in Å from the defect's middle | move to x = 1, in Å | moments at x = 0 and 1, in μB | Bader charges likewise", "nearest_atoms": ["N1 | 0.21 -0.78 0.41 | 0.01 0.01 0.03 | 0.12 0.00 | -2.18 -2.25", "P1 | 0.70 -0.75 -1.08 | 0.04 -0.28 0.01 | 0.45 0.00 | 2.69 2.03", "O1 | -1.16 0.76 1.09 | -0.02 0.03 -0.03 | 0.02 0.00 | -1.68 -1.70", "Si1 | 0.43 0.57 1.77 | 0.01 -0.02 -0.06 | 0.02 0.00 | 3.20 3.20", "N2 | 2.23 -0.14 -1.01 | -0.01 -0.02 0.03 | 0.08 0.00 | -2.31 -2.31", "Si2 | -1.64 -0.81 0.55 | 0.03 0.01 -0.01 | 0.01 0.00 | 3.21 3.20", "N3 | -0.21 -0.08 -2.36 | -0.03 0.02 0.00 | 0.13 0.00 | -2.25 -2.23", "N4 | 0.75 2.40 -0.94 | 0.00 0.03 0.00 | 0.00 0.00 | -2.30 -2.31", "Si3 | -2.72 1.76 0.59 | 0.02 -0.01 0.00 | 0.00 0.00 | 3.19 3.20", "N5 | -3.17 0.09 0.42 | 0.00 -0.01 0.00 | 0.00 0.00 | -2.36 -2.36", "Si4 | -1.76 -0.93 -2.40 | 0.03 0.03 0.00 | 0.01 0.00 | 3.18 3.18", "Si5 | 0.57 0.61 -3.79 | -0.03 -0.01 0.05 | 0.02 0.00 | 3.18 3.17"]}, "curves_in_HSE06": {"columns": "x | Q in u½Å | the cell's energy in eV above its own minimum, of P_Si–O_i(-2) | of P_Si–O_i(-3). Brackets mark a point that the curve leaves out, as one charge's electrons are changing their state there or before it, and a dash one that wasn't obtained.", "points": ["-1.68 | -3.00 | 2.473 | (6.271)", "-1.19 | -2.12 | 1.373 | (4.883)", "-0.77 | -1.38 | 0.595 | 3.457", "-0.38 | -0.68 | 0.144 | 2.188", "0.00 | 0.00 | 0.000 | 1.179", "0.25 | 0.45 | 0.061 | 0.669", "0.50 | 0.89 | 0.241 | 0.298", "0.75 | 1.34 | 0.529 | 0.075", "1.00 | 1.78 | 0.910 | 0.000", "1.34 | 2.39 | (1.440) | 0.138", "1.72 | 3.06 | – | 0.593", "2.11 | 3.76 | – | 1.387", "2.54 | 4.52 | – | 2.580"]}, "host_crystal": {"primitive_cell_Å": ["0.0000 0.0000 -2.9061", "3.8027 -6.5865 0.0000", "-7.6055 0.0000 0.0000"], "supercell_matrix": [[0, 2, 1], [0, 1, -1], [-4, -1, 0]], "nearest_image_Å": 13.2, "means_over_directions_in_r²SCAN": {"optical_permittivity": 4.02, "static_permittivity": 7.75, "mean_longitudinal_optical_phonon_meV": 130}, "masses_of_one_band_and_valley_in_HSE06": {"electron": {"density_of_states": 0.71, "harmonic_mean": 0.47}, "hole": {"density_of_states": 1.0, "harmonic_mean": 0.96}}}, "notes_on_the_results": {"notes_with_values_in_HSE06_unless_they_name_another_method": ["This P_Si–O_i(-2) lies 0.58 eV above the lowest that was found at that charge, and so is metastable. The level between the two charges' lowest states is at 3.73 eV from the valence band's edge.", "In P_Si–O_i(-2), P has left its site.", "P_Si–O_i(-2) is never the lowest charge (a negative U), by at least 1.14 eV: -1 and -3 are equal at 4.87 eV from the valence band's edge.", "In P_Si–O_i(-3), P has left its site."]}, "run_times": ["HSE06 relaxation and search for lower electronic states in our DFT code, 4 runs (169 atoms): 24 to 29 s each on one H100.", "HSE06 in our DFT code: both charges' relaxations, the points of both curves, and the searches for lower electronic states (169 atoms): 132 s on one H100.", "HSE06 relaxation of the perfect supercell, and band edges in the primitive cell, in our DFT code (168 atoms): 12 s on one H200.", "HSE06 electron–phonon couplings with the band edges in our DFT code (169 atoms): 107 s on one H100.", "DD-r²SCAN in our DFT code: both charges' relaxations, the points of both curves, and the searches for lower electronic states (169 atoms): 187 s on one H100.", "DD-r²SCAN relaxation of the perfect supercell, and band edges in the primitive cell, in our DFT code (168 atoms): 16 s on one H200.", "HISS in our DFT code: both charges' relaxations, the points of both curves, and the searches for lower electronic states (169 atoms): 251 s on one H100.", "HISS relaxation of the perfect supercell, and band edges in the primitive cell, in our DFT code (168 atoms): 27 s on one H200.", "r²SCAN in our DFT code: both charges' relaxations, the points of both curves, and the searches for lower electronic states (169 atoms): 579 s on 32 vCPUs (Intel Xeon 6975P-C).", "r²SCAN relaxation of the perfect supercell, and band edges in the primitive cell, in our DFT code (168 atoms): 9 s on 32 vCPUs (AMD EPYC)."]}